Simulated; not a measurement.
{"formula": "Ca2AuO2Cl", "space_group": "R-3m", "property": "refractive index and optical absorption", "method": {"name": "r²SCAN with spin–orbit coupling, by independent particles, with the shift that would give HSE06's gap without the coupling, and without excitons, local fields or phonons", "program": "dft", "known_error": "In our tests it missed 15 measured gaps of compounds of Tl, Pb or Bi by 0.4 eV on average, mostly too low, and eight refractive indices were 4% too high."}, "notes": ["Each transition is smeared by 0.1 eV, which limits how well an onset is placed.", "The remaining notes are on the crystal's structure and ground state.", "In our tests on compounds of Rh, Ir, Pd, Pt or Au with oxygen or a halogen, the gap in r²SCAN was typically 30 to 50% narrower than HSE06's, which may itself be too wide.", "With spin–orbit coupling a gap in r²SCAN is usually too narrow, so it needn't be nearer the real one than the gap without."], "values": {"refractive_index_at_long_wavelengths": 2.01, "electronic_permittivity": 4.03, "refractive_index_at_589_nm": 2.09, "refractive_index_at_589_nm_by_polarisation": {"across c": 2.12, "along c": 2.02}, "birefringence_at_long_wavelengths": 0.057, "birefringence_at_589_nm": 0.094, "abbe_number": 16, "onset_of_direct_absorption_at_1_per_μm_eV": 3.77, "onset_above_band_gap_eV": 0.01, "onset_of_direct_absorption_at_10_per_μm_eV": 3.82, "direct_absorption_at_589_nm_per_μm": 0, "efficiency_of_an_ideal_solar_cell_0.5_μm_thick_by_direct_absorption_percent": 0.3}, "structure": {"cell": {"a": 3.757, "c": 27.787}, "sites": [["Ca", "6c", 0, 0, 0.2404], ["Au", "3a", 0, 0, 0], ["O", "6c", 0, 0, 0.0725], ["Cl", "3b", 0, 0, 0.5]], "relaxed_in": "r²SCAN", "starting_structure": "a calculated one, made by putting other elements into a structure from the Materials Project or the Crystallography Open Database and relaxing it with the learned potential PET-OMat"}, "ground_state": {"method": "r²SCAN", "program": "dft", "energy_above_hull_meV_per_atom": 0, "magnetic_order": "none"}, "notes_on_the_results": {"notes": ["Every transition is moved up by 0.71 eV, which without the coupling would make the least direct gap 4.04 eV, as in HSE06. The coupling narrows r²SCAN's least direct gap by 0.26 eV, to 3.06 eV, which the shift makes 3.77 eV. It narrows r²SCAN's band gap by 0.26 eV, and the same change turns the 4.03 eV in HSE06 into 3.76 eV.", "The polarisations' onsets lie close together: their spread, from where one reaches 1 per μm to where all do, is 0.02 eV.", "Up to 11 eV, the mean ε₂, smoothed by 0.1 eV, has peaks of 4.1 at 4.7 eV, 3.0 at 5.5 eV, 4.4 at 7.0 eV and 5.5 at 9.3 eV.", "Without the coupling, by the same functional and shift, absorption would reach 1 per μm at 4.04 eV, which is 0.01 eV above its band gap of 4.03 eV; the spread between polarisations would be 0.11 eV; the index at 589 nm would be 2.06; the Abbe number would be 18.8; a film's efficiency would be 0.0%.", "The onsets share the error of HSE06's gap. In our tests on crystals other than halides to which it gave 4 to 6 eV, HSE06 missed 14 measured band gaps by 0.4 eV on average, nearly always too narrow, and 28 edges of absorption by as much, either way."]}, "run_times": {"this_property": ["r²SCAN single point (6 atoms, 100 k-points): 5 s on 4 vCPUs (Intel Xeon).", "HSE06 single point with band energies, 2 runs (6 atoms, 50 k-points): 8 s (bands at 1 k-point) and 10 s (bands at 2 k-points) on 16 vCPUs (Intel Xeon).", "r²SCAN+SOC single point with band energies (6 atoms, 100 k-points, with a search for the band edges over many further k-points): 8 s on 16 vCPUs (Intel Xeon).", "r²SCAN+SOC single point with independent-particle optics (6 atoms, 169 k-points, 21,125-point k-mesh for the optics, 124 bands): 7.1 min on 16 vCPUs (Intel Xeon).", "r²SCAN single point with independent-particle optics (6 atoms, 169 k-points, 21,125-point k-mesh for the optics, 62 bands): 30 s on 16 vCPUs (AMD EPYC).", "r²SCAN single point with independent-particle optics (6 atoms, 169 k-points, 62 bands, k·p interpolation between the k-points): 16 s on 4 vCPUs (AMD EPYC).", "Together these used 2.2 vCPU-hours."]}}